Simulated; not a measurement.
{"formula": "Cu2ZnSi0.25Ge0.75Te4", "space_group": "I-42m", "property": "random alloy", "of": {"alloy": "Cu2ZnSi1-xGexTe4", "x": 0.75}, "method": {"name": "r²SCAN+rVV10 on a special quasirandom cell of 96 atoms, at 0 K and without the entropy of mixing; the gap is HSE06's without spin–orbit coupling, self-consistent on one k-point, plus what a dense mesh adds in the end members, and with degenerate band edges averaged", "program": "The DFT code, and icet 4.0 for the arrangement", "known_error": "In our tests on 80 compounds of Cu or Ag, HSE06 missed the measured gap by 0.35 eV on average, and was usually too narrow."}, "notes": ["The gap with spin–orbit coupling is HSE06's, less the 0.14 eV that the coupling takes from the end members' gaps in r²SCAN+rVV10, in proportion.", "In our tests two codes' mixing energies differed by up to 1.3 meV per atom, which here would be 0.06 eV in the interaction parameter.", "The cell holds only 3 Si atoms, so it is a rough stand-in for a random alloy, above all for the bowing.", "The distances are means over each shared site's 4 nearest atoms.", "Coordinates of k are in the reciprocal axes of the conventional cell."], "values": {"band_gap_eV": 0.51, "band_gap_with_spin_orbit_eV": 0.37, "gap_type": "indirect", "valence_top_at": "Γ", "conduction_bottom_at": "zone-boundary point k = (0.5, 0.5, 0)", "least_direct_gap_eV": 0.65, "bowing_at_this_x_eV": 0.22, "end_members_gaps_in_this_structure_eV": {"Cu2ZnSiTe4": 1.04, "Cu2ZnGeTe4": 0.39}, "mixing_energy_meV_per_atom": 0.2, "interaction_parameter_eV_per_shared_site": 0.01, "formation_energy_eV_per_atom": -0.204, "density_g_per_cm3": 5.96, "volume_Å3_per_atom": 26.62, "volume_above_vegards_law_percent": 0.0, "mean_nearest_neighbour_distances_Å": {"Si–Te": 2.56, "Ge–Te": 2.63}}, "structure": {"cell": {"a": 5.983, "c": 11.899}, "sites": [["Cu", "4d", 0, 0.5, 0.25], ["Zn", "2a", 0, 0, 0], [{"Si": 0.25, "Ge": 0.75}, "2b", 0, 0, 0.5], ["Te", "8i", 0.2471, 0.2471, 0.3681]], "relaxed_in": "r²SCAN+rVV10", "starting_structure": "one between the relaxed Cu2ZnSiTe4 and Cu2ZnGeTe4, both begun in the structure of Cu2ZnSiTe4, which is a calculated one from the Materials Project"}, "ground_state": {"method": "r²SCAN+rVV10", "program": "dft", "energy_above_hull_meV_per_atom": 14}, "notes_on_the_results": {"notes": ["Among measured and predicted phases the hull is of Cu3GeTe4 (I-42m), ZnTe (F-43m), Si2Te3 (P1), Ge and Cu4Si (P2_13), and lies 14 meV per atom below the end members in this structure, from which the mixing energy is taken.", "The structure is the supercell's average, in Cu2ZnSiTe4's symmetry, and the atoms lie up to 0.07 Å from its sites. A learned potential took the relaxation's first steps, and DFT finished it.", "The formation energy is relative to fcc Cu, hcp Zn, diamond Ge, diamond Si and trigonal Te."]}, "run_times": {"this_property": ["r²SCAN+rVV10 single point, 4 runs (8 atoms): from 8 s (75 k-points, spin-polarised) to 12 s (256 k-points) on 4 vCPUs (AMD EPYC), summing to 40 s.", "r²SCAN+rVV10 relaxation (8 atoms, 5×5×5 k-mesh, 5 steps): 19 s on 4 vCPUs (Intel Xeon Platinum 8375C).", "r²SCAN+rVV10 single point with band energies, 2 runs (8 atoms, 147 k-points): 13 s (bands at 7 k-points) and 21 s (bands at 70 k-points) on 4 vCPUs.", "r²SCAN+rVV10+SOC single point with band energies (8 atoms, 75 k-points, bands at 8 k-points): 35 s on 4 vCPUs (AMD EPYC).", "r²SCAN+rVV10+SOC single point with band energies (8 atoms, 75 k-points, with a search for the band edges over many further k-points): 22 s on 16 vCPUs (Intel Xeon).", "The learned potential PET-MAD, first guess at the structure, which DFT may not use (8 atoms): 11 s on 4 vCPUs (AMD EPYC).", "r²SCAN+rVV10 single point, 7 runs (8 atoms): from 10 s (147 k-points, light settings) to 21 s (432 k-points) on 4 vCPUs (AMD EPYC), summing to 1.7 min.", "r²SCAN+rVV10 relaxation, 2 runs: 10 s (8 atoms, 200 k-points, 5 steps) and 2.2 min (96 atoms, 2×2×2 k-mesh, 4 steps) on 16 vCPUs (AMD EPYC).", "r²SCAN+rVV10 single point with band energies, 3 runs: from 12 s (8 atoms, 200 k-points, bands at 112 k-points) to 45 s (96 atoms, 1 k-point, bands at 3 k-points) on 16 vCPUs (AMD EPYC), summing to 79 s.", "r²SCAN+rVV10 single point with band energies, 3 runs (8 atoms): from 8 s (12 k-points, bands at 3 k-points) to 16 s (200 k-points, bands at 14 k-points) on 4 vCPUs (AMD EPYC), summing to 34 s.", "The learned potential PET-MAD, relaxations of the shaken end members, with the choice of their supercell (96 atoms): 45 s on 4 vCPUs (AMD EPYC).", "HSE06 single point with band energies, 4 runs (8 atoms, bands at 3 k-points): from 20 s (12 k-points) to 24 s (75 k-points) on 16 vCPUs (AMD EPYC), summing to 88 s.", "icet and the learned potential PET-MAD, search for a special quasirandom structure, and its relaxation to start DFT from (96 atoms): 38 s on 4 vCPUs (AMD EPYC).", "r²SCAN+rVV10+SOC single point with band energies, 2 runs (8 atoms, 12 k-points, bands at 3 k-points): 22 s each on 4 vCPUs (AMD EPYC).", "HSE06 single point with unfolded bands (96 atoms, 1 k-point, bands at 2 k-points): 36 min on 32 vCPUs (AMD EPYC).", "Together these used 21 vCPU-hours.", "Of these, the runs added for a random alloy's supercell (methods run: r²SCAN+rVV10, a learned potential, HSE06, r²SCAN+rVV10+SOC) used 21 vCPU-hours.", "A calculation may also rest on runs that weren't added for it.", "Its runs, timed or not, include those on its pure end members."]}}